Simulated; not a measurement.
{"formula": "TlVF4", "space_group": "P2_1/m", "property": "magnetic ground state among collinear orders", "method": {"name": "r²SCAN+U (U = 1 eV on V)", "program": "dft", "known_error": "On oxides and halides with a U in our tests, it told rightly whether a magnet has a net moment or is an antiferromagnet in 158 of 184, missed measured ordered moments by 0.3 μB on average, and gave an order to 10 of 11 that really have none. Its competing phases and elements may have used any of our builds. Put on one zero, their energies agreed within 0.13 meV per atom in nine of ten, but about one magnetic run in fifty ended in another state."}, "notes": ["The moments are spins alone, and a site's is that within a sphere whose radius is about 0.4 of its atom's shortest bond.", "The values with spin–orbit coupling rest on a further run, with no atom moved and the spins started along c. All the others leave it out.", "In our tests on five chlorides and bromides, the gap in r²SCAN with a U was up to 1.5 eV too narrow. We have tested no fluoride, whose gap may be several eV too narrow.", "With a U, an order of the d orbitals can distort a crystal far more than it really does."], "caution": "Some of these results are doubtful; see the notes after them.", "values": {"magnetic_order": "antiferromagnetic", "kind_of_order_is_decided_in_this_method": true, "net_moment_μB_per_formula_unit": 0.0, "site_moments_μB": {"V": [1.51, -1.51]}, "with_spin_orbit": {"sizes_of_spin_moments_μB": {"V": 1.51}}, "without_it_on_the_same_k_points": {"sizes_of_spin_moments_μB": {"V": 1.51}}, "list_of_orders": [{"order": "the ground state's order (spins opposed in all of the V–V pairs at 3.84 Å, all at 3.91 Å and none at 6.43 Å)", "energy_meV_per_magnetic_atom": -16.0}, {"order": "spins opposed in all of the V–V pairs at 3.84 Å, all at 3.91 Å and all at 6.43 Å", "energy_meV_per_magnetic_atom": -15.9}, {"order": "spins opposed in half of the V–V pairs at 3.84 Å, all at 3.91 Å and none at 6.43 Å", "energy_meV_per_magnetic_atom": -12.8}, {"order": "spins opposed in half of the V–V pairs at 3.84 Å, all at 3.91 Å and all at 6.43 Å", "energy_meV_per_magnetic_atom": -12.8}, {"order": "parallel spins", "energy_meV_per_magnetic_atom": 0}]}, "structure": {"cell": {"a": 3.9, "b": 7.689, "c": 6.432, "beta": 96.03}, "sites": [["Tl", "2e", 0.3631, 0.25, 0.5028], ["V", "2a", 0, 0, 0], ["F", "2b", 0.5, 0, 0], ["F", "2e", 0.0184, 0.25, 0.0769], ["F", "4f", 0.0546, 0.552, 0.2894]], "relaxed_in": "r²SCAN+U (U = 1 eV on V)", "starting_structure": "a calculated one, made by putting other elements into a structure from the Materials Project or the Crystallography Open Database and relaxing it with the learned potential PET-OMat"}, "ground_state": {"method": "r²SCAN+U", "program": "dft", "energy_above_hull_meV_per_atom": 14}, "notes_on_the_results": {"notes": ["By their coarse meshes of k-points, the list's energies can be several meV off.", "The crystal's relaxation began in space group Cmcm with 12 atoms in the primitive cell, and didn't keep that symmetry.", "The crystal lies 14 meV per atom above another structure of this formula, one built by analogy with a form of TlMnF₄, in space group C2/c.", "Spins are opposed in all of the V–V pairs at 3.84 Å and in all at 3.90 Å. The spins form alternating (120) layers, 2.7 Å apart. The pairs that F bridges at over 140° are V–F–V at 3.84 Å (151°) and 3.90 Å (180°), all opposed.", "This is the lowest state found from 18 collinear starts. The list's distances and energies, per V, are from rougher runs with fewer k-points, on the structure relaxed from parallel spins. With the two compared states relaxed and with the full k-points, this state lies 16.2 meV per V below parallel spins. The list leaves out further states, from −9.8 up.", "The electrons with a U may settle in several states, and this is the lowest that a search found in this cell. The orbitals with a U have less symmetry than the starting structure, and the atoms were free to follow."]}}